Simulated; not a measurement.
{"material": "amorphous Tb₀.₈Mg₀.₂O₁.₄ on GaN", "family": "amorphous insulators on GaN and silicon carbide", "design": {"channel": "GaN", "host": "Tb", "guest": "Mg", "share": 0.2, "nitrogen": 0}, "what": "one periodic stack of amorphous Tb₀.₈Mg₀.₂O₁.₄ and GaN(0001), with two interfaces", "formula": "Ga120Mg9Tb36H18N120O72", "method": "Quenched from the melt with the learned potential PET-MAD, and partly relaxed in r²SCAN (our DFT code) with the channel's inner planes held. The barriers use this stack's line-up, HSE06 edges for the channel, and dielectric-dependent PBE0 edges for the vibrating glass. The channel is two mirrored halves, whose backs are capped with hydrogen and face each other across a gap.", "check_against_measurements": {"summary": "Barriers for holes were compared with 18 photoemission values from three groups, mostly of simple oxides on GaN. A change of insulator within one group's values was 0.63 eV off, against 1.03 eV for predicting no change, but among the metal oxides alone it was hardly better than predicting no change. Barriers for electrons failed the same check (1.6 eV off, no better than no change), and oxynitrides, the interface's own dipole and the other properties are unchecked.", "properties": {"barrier for holes": {"bar": "missed, with an error in a change of 0.63 eV, where 0.5 was allowed and predicting no change gives 1.03", "least_change_taken_as_resolved": "0.65 eV"}}, "failed": {"barrier for electrons": "an error in a change of 1.63 eV, against a bar of 0.50 and 1.60 for predicting no change"}}, "known_limit": "Against 12 measured cases on GaN and SiC, ten of this method's conduction edges were within about 0.8 eV, as often high as low. MgO's was about 3 eV too low, and that of an oxide of Al and Ti 1.5 eV too high. So a change in the barrier for electrons between insulators was no better than predicting none. Where our DFT code holds a lanthanide's 4f shell in the core, it uses pslibrary's PAW files with an added f projector. That projector was set by agreement with VASP, so a repeat in VASP isn't wholly independent.", "caveats": ["The learned potential treated Tb as Y. DFT has Tb with its 4f shell in the core, so the edges leave out any 4f levels.", "By our own rule, a cell is partly crystallised if its cations' strongest Bragg peak is over half a perfect crystal's. Glassy ones have 0.15 to 0.4 of it, and some lie between.", "The hybrid's gaps of these glasses can miss those of real films by about 2 eV either way. Silica's is 9.9 eV against a measured 8.9 (Afanas'ev and Stesmans, 2000), and MgO's barriers on GaN are 2.3 eV for holes and 0.1 for electrons, against a measured 1.2 and 2.8 (Supardan and colleagues, 2019)."], "quench_ps": 13.8, "partly_crystallised": false, "strongest_bragg_peak_of_the_cations": 0.272, "barriers_ev": {"electrons": 0.664, "holes": 1.632}, "r2scan_gap_at_one_k_point_ev": 2.189, "largest_force_left_ev_angstrom": 0.049, "structure_from_learned_potential": {"lattice_angstrom": [[9.567, 5.524, 0.0], [-9.567, 5.524, 0.0], [0.0, 0.0, 47.871]], "sites_fractional": [["Ga", 0.0006, 0.5051, 0.5861], ["Ga", 0.1678, 0.8391, 0.5888], ["Ga", 0.0081, 0.0126, 0.5859], ["Ga", 0.1701, 0.34, 0.5848], ["Ga", 0.338, 0.6759, 0.5866], ["Ga", 0.3359, 0.1724, 0.5888], ["Ga", 0.5025, 0.5084, 0.585], ["Ga", 0.6778, 0.849, 0.5871], ["Ga", 0.5037, 0.0064, 0.5862], ["Ga", 0.6703, 0.3371, 0.5775], ["Ga", 0.8348, 0.6716, 0.5886], ["Ga", 0.843, 0.1797, 0.5873], ["N", 0.1699, 0.6742, 0.5735], ["N", 0.3352, 0.006, 0.574], ["N", 0.1759, 0.176, 0.5721], ["N", 0.3368, 0.5091, 0.5723], ["N", 0.5058, 0.8401, 0.5731], ["N", 0.5024, 0.3384, 0.5728], ["N", 0.6721, 0.677, 0.5735], ["N", 0.8408, 0.012, 0.5728], ["N", 0.6707, 0.1704, 0.5718], ["N", 0.8351, 0.507, 0.5721], ["N", 0.0016, 0.8383, 0.5738], ["N", 0.0045, 0.3422, 0.5718], ["Ga", 0.1677, 0.6684, 0.5326], ["Ga", 0.3328, 0.0005, 0.5329], ["Ga", 0.1679, 0.1676, 0.5319], ["Ga", 0.3332, 0.5014, 0.5318], ["Ga", 0.5008, 0.8335, 0.5323], ["Ga", 0.4975, 0.3331, 0.5312], ["Ga", 0.6684, 0.6689, 0.5326], ["Ga", 0.8344, 0.0014, 0.5322], ["Ga", 0.6673, 0.1647, 0.5309], ["Ga", 0.8361, 0.5035, 0.531], ["Ga", 0.0006, 0.834, 0.5329], ["Ga", 0.0003, 0.3341, 0.5318], ["N", 0.0, 0.5, 0.5185], ["N", 0.1667, 0.8333, 0.5185], ["N", 0.0, 0.0, 0.5185], ["N", 0.1667, 0.3333, 0.5185], ["N", 0.3333, 0.6667, 0.5185], ["N", 0.3333, 0.1667, 0.5185], ["N", 0.5, 0.5, 0.5185], ["N", 0.6667, 0.8333, 0.5185], ["N", 0.5, 0.0, 0.5185], ["N", 0.6667, 0.3333, 0.5185], ["N", 0.8333, 0.6667, 0.5185], ["N", 0.8333, 0.1667, 0.5185], ["Ga", 0.0, 0.5, 0.4776], ["Ga", 0.1667, 0.8333, 0.4776], ["Ga", 0.0, 0.0, 0.4776], ["Ga", 0.1667, 0.3333, 0.4776], ["Ga", 0.3333, 0.6667, 0.4776], ["Ga", 0.3333, 0.1667, 0.4776], ["Ga", 0.5, 0.5, 0.4776], ["Ga", 0.6667, 0.8333, 0.4776], ["Ga", 0.5, 0.0, 0.4776], ["Ga", 0.6667, 0.3333, 0.4776], ["Ga", 0.8333, 0.6667, 0.4776], ["Ga", 0.8333, 0.1667, 0.4776], ["N", 0.1667, 0.6667, 0.4642], ["N", 0.3333, 1.0, 0.4642], ["N", 0.1667, 0.1667, 0.4642], ["N", 0.3333, 0.5, 0.4642], ["N", 0.5, 0.8333, 0.4642], ["N", 0.5, 0.3333, 0.4642], ["N", 0.6667, 0.6667, 0.4642], ["N", 0.8333, 1.0, 0.4642], ["N", 0.6667, 0.1667, 0.4642], ["N", 0.8333, 0.5, 0.4642], ["N", 0.0, 0.8333, 0.4642], ["N", 1.0, 0.3333, 0.4642], ["Ga", 0.1667, 0.6667, 0.4234], ["Ga", 0.3333, 1.0, 0.4234], ["Ga", 0.1667, 0.1667, 0.4234], ["Ga", 0.3333, 0.5, 0.4234], ["Ga", 0.5, 0.8333, 0.4234], ["Ga", 0.5, 0.3333, 0.4234], ["Ga", 0.6667, 0.6667, 0.4234], ["Ga", 0.8333, 1.0, 0.4234], ["Ga", 0.6667, 0.1667, 0.4234], ["Ga", 0.8333, 0.5, 0.4234], ["Ga", 0.0, 0.8333, 0.4234], ["Ga", 1.0, 0.3333, 0.4234], ["N", 0.0, 0.5, 0.41], ["N", 0.1667, 0.8333, 0.41], ["N", 0.0, 0.0, 0.41], ["N", 0.1667, 0.3333, 0.41], ["N", 0.3333, 0.6667, 0.41], ["N", 0.3333, 0.1667, 0.41], ["N", 0.5, 0.5, 0.41], ["N", 0.6667, 0.8333, 0.41], ["N", 0.5, 0.0, 0.41], ["N", 0.6667, 0.3333, 0.41], ["N", 0.8333, 0.6667, 0.41], ["N", 0.8333, 0.1667, 0.41], ["Ga", 0.0, 0.5, 0.3691], ["Ga", 0.1667, 0.8333, 0.3691], ["Ga", 0.0, 0.0, 0.3691], ["Ga", 0.1667, 0.3333, 0.3691], ["Ga", 0.3333, 0.6667, 0.3691], ["Ga", 0.3333, 0.1667, 0.3691], ["Ga", 0.5, 0.5, 0.3691], ["Ga", 0.6667, 0.8333, 0.3691], ["Ga", 0.5, 0.0, 0.3691], ["Ga", 0.6667, 0.3333, 0.3691], ["Ga", 0.8333, 0.6667, 0.3691], ["Ga", 0.8333, 0.1667, 0.3691], ["N", 0.1667, 0.6667, 0.3557], ["N", 0.3333, 1.0, 0.3557], ["N", 0.1667, 0.1667, 0.3557], ["N", 0.3333, 0.5, 0.3557], ["N", 0.5, 0.8333, 0.3557], ["N", 0.5, 0.3333, 0.3557], ["N", 0.6667, 0.6667, 0.3557], ["N", 0.8333, 1.0, 0.3557], ["N", 0.6667, 0.1667, 0.3557], ["N", 0.8333, 0.5, 0.3557], ["N", 0.0, 0.8333, 0.3557], ["N", 1.0, 0.3333, 0.3557], ["H", 0.3333, 1.0, 0.3344], ["H", 0.1667, 0.1667, 0.3344], ["H", 0.3333, 0.5, 0.3344], ["H", 0.5, 0.8333, 0.3344], ["H", 0.6667, 0.6667, 0.3344], ["H", 0.6667, 0.1667, 0.3344], ["H", 0.8333, 0.5, 0.3344], ["H", 0.0, 0.8333, 0.3344], ["H", 1.0, 0.3333, 0.3344], ["Ga", 0.9979, 0.4899, 0.9992], ["Ga", 0.1704, 0.8288, 0.9992], ["Ga", 0.0007, 0.9973, 0.9989], ["Ga", 0.1655, 0.3247, 0.9997], ["Ga", 0.3325, 0.662, 0.9993], ["Ga", 0.3323, 0.1611, 0.9998], ["Ga", 0.4968, 0.4918, 0.001], ["Ga", 0.6683, 0.8326, 0.0003], ["Ga", 0.4984, 0.9988, 0.0], ["Ga", 0.6658, 0.3306, 0.0009], ["Ga", 0.8388, 0.6628, 0.9998], ["Ga", 0.8241, 0.1566, 0.0005], ["N", 0.1642, 0.6582, 0.0128], ["N", 0.3313, 0.9946, 0.0139], ["N", 0.1665, 0.1624, 0.0137], ["N", 0.3299, 0.4948, 0.013], ["N", 0.4987, 0.8297, 0.0129], ["N", 0.4984, 0.3285, 0.0143], ["N", 0.6684, 0.6626, 0.0124], ["N", 0.8341, 0.9955, 0.0137], ["N", 0.6633, 0.1635, 0.0144], ["N", 0.8359, 0.4964, 0.0133], ["N", 0.0024, 0.8302, 0.0128], ["N", 0.9979, 0.3248, 0.0127], ["Ga", 0.1663, 0.6657, 0.0537], ["Ga", 0.333, 0.9994, 0.0541], ["Ga", 0.1667, 0.166, 0.0541], ["Ga", 0.3325, 0.4994, 0.054], ["Ga", 0.4998, 0.8331, 0.0538], ["Ga", 0.4996, 0.3323, 0.0544], ["Ga", 0.6673, 0.6664, 0.0537], ["Ga", 0.834, 0.9996, 0.0541], ["Ga", 0.6661, 0.1662, 0.0545], ["Ga", 0.834, 0.4997, 0.0541], ["Ga", 0.0008, 0.8334, 0.0536], ["Ga", 0.9999, 0.3323, 0.0538], ["N", 0.0, 0.5, 0.0676], ["N", 0.1667, 0.8333, 0.0676], ["N", 0.0, 0.0, 0.0676], ["N", 0.1667, 0.3333, 0.0676], ["N", 0.3333, 0.6667, 0.0676], ["N", 0.3333, 0.1667, 0.0676], ["N", 0.5, 0.5, 0.0676], ["N", 0.6667, 0.8333, 0.0676], ["N", 0.5, 0.0, 0.0676], ["N", 0.6667, 0.3333, 0.0676], ["N", 0.8333, 0.6667, 0.0676], ["N", 0.8333, 0.1667, 0.0676], ["Ga", 0.0, 0.5, 0.1085], ["Ga", 0.1667, 0.8333, 0.1085], ["Ga", 0.0, 0.0, 0.1085], ["Ga", 0.1667, 0.3333, 0.1085], ["Ga", 0.3333, 0.6667, 0.1085], ["Ga", 0.3333, 0.1667, 0.1085], ["Ga", 0.5, 0.5, 0.1085], ["Ga", 0.6667, 0.8333, 0.1085], ["Ga", 0.5, 0.0, 0.1085], ["Ga", 0.6667, 0.3333, 0.1085], ["Ga", 0.8333, 0.6667, 0.1085], ["Ga", 0.8333, 0.1667, 0.1085], ["N", 0.1667, 0.6667, 0.1219], ["N", 0.3333, 1.0, 0.1219], ["N", 0.1667, 0.1667, 0.1219], ["N", 0.3333, 0.5, 0.1219], ["N", 0.5, 0.8333, 0.1219], ["N", 0.5, 0.3333, 0.1219], ["N", 0.6667, 0.6667, 0.1219], ["N", 0.8333, 1.0, 0.1219], ["N", 0.6667, 0.1667, 0.1219], ["N", 0.8333, 0.5, 0.1219], ["N", 0.0, 0.8333, 0.1219], ["N", 1.0, 0.3333, 0.1219], ["Ga", 0.1667, 0.6667, 0.1628], ["Ga", 0.3333, 1.0, 0.1628], ["Ga", 0.1667, 0.1667, 0.1628], ["Ga", 0.3333, 0.5, 0.1628], ["Ga", 0.5, 0.8333, 0.1628], ["Ga", 0.5, 0.3333, 0.1628], ["Ga", 0.6667, 0.6667, 0.1628], ["Ga", 0.8333, 1.0, 0.1628], ["Ga", 0.6667, 0.1667, 0.1628], ["Ga", 0.8333, 0.5, 0.1628], ["Ga", 0.0, 0.8333, 0.1628], ["Ga", 1.0, 0.3333, 0.1628], ["N", 0.0, 0.5, 0.1761], ["N", 0.1667, 0.8333, 0.1761], ["N", 0.0, 0.0, 0.1761], ["N", 0.1667, 0.3333, 0.1761], ["N", 0.3333, 0.6667, 0.1761], ["N", 0.3333, 0.1667, 0.1761], ["N", 0.5, 0.5, 0.1761], ["N", 0.6667, 0.8333, 0.1761], ["N", 0.5, 0.0, 0.1761], ["N", 0.6667, 0.3333, 0.1761], ["N", 0.8333, 0.6667, 0.1761], ["N", 0.8333, 0.1667, 0.1761], ["Ga", 0.0, 0.5, 0.217], ["Ga", 0.1667, 0.8333, 0.217], ["Ga", 0.0, 0.0, 0.217], ["Ga", 0.1667, 0.3333, 0.217], ["Ga", 0.3333, 0.6667, 0.217], ["Ga", 0.3333, 0.1667, 0.217], ["Ga", 0.5, 0.5, 0.217], ["Ga", 0.6667, 0.8333, 0.217], ["Ga", 0.5, 0.0, 0.217], ["Ga", 0.6667, 0.3333, 0.217], ["Ga", 0.8333, 0.6667, 0.217], ["Ga", 0.8333, 0.1667, 0.217], ["N", 0.1667, 0.6667, 0.2304], ["N", 0.3333, 1.0, 0.2304], ["N", 0.1667, 0.1667, 0.2304], ["N", 0.3333, 0.5, 0.2304], ["N", 0.5, 0.8333, 0.2304], ["N", 0.5, 0.3333, 0.2304], ["N", 0.6667, 0.6667, 0.2304], ["N", 0.8333, 1.0, 0.2304], ["N", 0.6667, 0.1667, 0.2304], ["N", 0.8333, 0.5, 0.2304], ["N", 0.0, 0.8333, 0.2304], ["N", 1.0, 0.3333, 0.2304], ["H", 0.3333, 1.0, 0.2517], ["H", 0.1667, 0.1667, 0.2517], ["H", 0.3333, 0.5, 0.2517], ["H", 0.5, 0.8333, 0.2517], ["H", 0.6667, 0.6667, 0.2517], ["H", 0.6667, 0.1667, 0.2517], ["H", 0.8333, 0.5, 0.2517], ["H", 0.0, 0.8333, 0.2517], ["H", 1.0, 0.3333, 0.2517], ["O", 0.1747, 0.7796, 0.7899], ["Tb", 0.5414, 0.3725, 0.6496], ["Tb", 0.7548, 0.3474, 0.8257], ["Tb", 0.1844, 0.1478, 0.8717], ["Tb", 0.3566, 0.8896, 0.6536], ["O", 0.3446, 0.6866, 0.6266], ["O", 0.6169, 0.4092, 0.8522], ["O", 0.5762, 0.6526, 0.8504], ["Tb", 0.7632, 0.78, 0.7591], ["O", 0.255, 0.1301, 0.7441], ["O", 0.5034, 0.5087, 0.6229], ["Tb", 0.0711, 0.7335, 0.7071], ["O", 0.5519, 0.2191, 0.9071], ["O", 0.2164, 0.5567, 0.9063], ["Tb", 0.1569, 0.5091, 0.6457], ["Mg", 0.5176, 0.3648, 0.8944], ["Tb", 0.0441, 0.543, 0.8794], ["O", 0.725, 0.4049, 0.6762], ["O", 0.7825, 0.1226, 0.6979], ["Tb", 0.0351, 0.8406, 0.9366], ["O", 0.9008, 0.7003, 0.6816], ["O", 0.2248, 0.6508, 0.8486], ["O", 0.6646, 0.3373, 0.9629], ["O", 0.4952, 0.0047, 0.9617], ["O", 0.01, 0.6445, 0.9149], ["Tb", 0.6996, 0.0609, 0.6508], ["O", 0.0344, 0.0385, 0.6234], ["O", 0.174, 0.8073, 0.9611], ["O", 0.3389, 0.1584, 0.9621], ["O", 0.4864, 0.8773, 0.7621], ["O", 0.4718, 0.8789, 0.8929], ["Tb", 0.1265, 0.9418, 0.7694], ["O", 0.4853, 0.8057, 0.6793], ["Tb", 0.1459, 0.4242, 0.8246], ["O", 0.0658, 0.2403, 0.7961], ["O", 0.0572, 0.561, 0.6806], ["O", 0.3843, 0.2847, 0.6834], ["O", 0.2948, 0.022, 0.8569], ["Tb", 0.7497, 0.6284, 0.8651], ["Tb", 0.2998, 0.665, 0.7708], ["Tb", 0.6611, 0.6528, 0.9428], ["O", 0.9551, 0.6624, 0.8533], ["Tb", 0.1849, 0.2109, 0.6522], ["Mg", 0.1525, 0.6374, 0.942], ["Mg", 0.8941, 0.5476, 0.6538], ["O", 0.9529, 0.9806, 0.7631], ["O", 0.4427, 0.3326, 0.7857], ["O", 0.8008, 0.1432, 0.9628], ["Tb", 0.6163, 0.3575, 0.7604], ["O", 0.077, 0.9491, 0.8139], ["O", 0.0184, 0.001, 0.961], ["Tb", 0.5041, 0.8471, 0.9386], ["Tb", 0.1538, 0.8184, 0.8344], ["O", 0.1679, 0.3487, 0.6228], ["O", 0.2211, 0.4168, 0.6814], ["Tb", 0.5382, 0.6942, 0.6468], ["O", 0.9593, 0.7544, 0.7462], ["O", 0.8478, 0.6588, 0.96], ["O", 0.3217, 0.3058, 0.9064], ["O", 0.5694, 0.1847, 0.7316], ["Tb", 0.3757, 0.1145, 0.7072], ["Tb", 0.4668, 0.4585, 0.8236], ["Mg", 0.9373, 0.2914, 0.7696], ["Tb", 0.4188, 0.4748, 0.7058], ["O", 0.7261, 0.8897, 0.7976], ["O", 0.4878, 0.493, 0.9626], ["O", 0.7493, 0.2131, 0.7882], ["O", 0.9735, 0.1185, 0.8561], ["O", 0.5812, 0.5683, 0.6759], ["O", 0.7706, 0.4945, 0.7925], ["Tb", 0.934, 0.059, 0.7171], ["Tb", 0.6152, 0.9976, 0.7976], ["O", 0.2288, 0.9142, 0.6877], ["O", 0.6926, 0.8761, 0.6262], ["O", 0.8391, 0.2062, 0.6243], ["O", 0.8901, 0.3263, 0.9021], ["O", 0.6629, 0.1235, 0.8445], ["Tb", 0.9426, 0.0337, 0.8125], ["Tb", 0.4104, 0.6747, 0.8747], ["O", 0.6631, 0.8298, 0.9615], ["O", 0.5185, 0.0169, 0.6241], ["O", 0.5107, 0.6604, 0.9136], ["O", 0.0396, 0.2583, 0.739], ["Mg", 0.1939, 0.1525, 0.9403], ["O", 0.623, 0.5241, 0.7337], ["Tb", 0.4914, 0.0657, 0.8753], ["O", 0.3561, 0.2018, 0.627], ["Mg", 0.7282, 0.5665, 0.698], ["O", 0.8773, 0.4085, 0.7369], ["O", 0.943, 0.3789, 0.8452], ["O", 0.3411, 0.5256, 0.7987], ["Mg", 0.5049, 0.1726, 0.9468], ["O", 0.9941, 0.465, 0.9595], ["Tb", 0.3265, 0.4757, 0.9333], ["Tb", 0.1001, 0.4527, 0.7162], ["O", 0.7222, 0.8713, 0.7255], ["O", 0.0737, 0.4805, 0.7855], ["O", 0.1685, 0.8471, 0.6276], ["Tb", 0.2422, 0.3105, 0.7665], ["O", 0.9906, 0.5107, 0.6237], ["O", 0.6964, 0.5399, 0.9064], ["O", 0.1078, 0.0189, 0.9079], ["O", 0.8383, 0.6631, 0.6267], ["Mg", 0.8596, 0.2034, 0.8668], ["Tb", 0.8124, 0.4539, 0.9319], ["Tb", 0.9655, 0.2658, 0.9397], ["O", 0.1621, 0.3071, 0.9596], ["Mg", 0.7366, 0.2777, 0.7057], ["O", 0.0391, 0.0419, 0.6809], ["Tb", 0.971, 0.5848, 0.7691], ["Tb", 0.5746, 0.9491, 0.7158], ["O", 0.3047, 0.5027, 0.7402], ["Tb", 0.995, 0.8625, 0.6486], ["O", 0.2833, 0.3624, 0.8485], ["O", 0.3286, 0.6591, 0.9598], ["O", 0.1612, 0.653, 0.7371], ["O", 0.5192, 0.0665, 0.6804]]}, "structure_after_r2scan": {"lattice_angstrom": [[9.567, 5.524, 0.0], [-9.567, 5.524, 0.0], [0.0, 0.0, 47.871]], "sites_fractional": [["Ga", 0.9978, 0.5033, 0.586], ["Ga", 0.166, 0.837, 0.5882], ["Ga", 0.0057, 0.0106, 0.5857], ["Ga", 0.1683, 0.3385, 0.5846], ["Ga", 0.3361, 0.674, 0.5863], ["Ga", 0.3334, 0.1698, 0.5885], ["Ga", 0.5006, 0.5065, 0.5847], ["Ga", 0.6762, 0.8473, 0.587], ["Ga", 0.5023, 0.0049, 0.586], ["Ga", 0.6695, 0.3358, 0.5774], ["Ga", 0.8325, 0.6697, 0.5883], ["Ga", 0.8412, 0.1782, 0.5873], ["N", 0.1681, 0.672, 0.5734], ["N", 0.3339, 0.0042, 0.5738], ["N", 0.1738, 0.1745, 0.5721], ["N", 0.3352, 0.5076, 0.5721], ["N", 0.5043, 0.8385, 0.5731], ["N", 0.501, 0.3366, 0.5728], ["N", 0.6702, 0.6756, 0.5734], ["N", 0.8388, 0.0106, 0.5727], ["N", 0.6695, 0.169, 0.5718], ["N", 0.8337, 0.5061, 0.5719], ["N", 0.9999, 0.8369, 0.5737], ["N", 0.0026, 0.3408, 0.5717], ["Ga", 0.1674, 0.668, 0.5325], ["Ga", 0.3326, 0.0003, 0.5328], ["Ga", 0.1676, 0.1675, 0.5319], ["Ga", 0.3329, 0.5012, 0.5317], ["Ga", 0.5007, 0.8334, 0.5323], ["Ga", 0.4973, 0.333, 0.5313], ["Ga", 0.6682, 0.6689, 0.5325], ["Ga", 0.8341, 0.0013, 0.5322], ["Ga", 0.6672, 0.1644, 0.531], ["Ga", 0.8359, 0.5035, 0.5309], ["Ga", 0.0003, 0.8338, 0.5328], ["Ga", 0.0001, 0.3339, 0.5318], ["N", 0.0, 0.5, 0.5185], ["N", 0.1667, 0.8333, 0.5185], ["N", 0.0, 0.0, 0.5185], ["N", 0.1667, 0.3333, 0.5185], ["N", 0.3333, 0.6667, 0.5185], ["N", 0.3333, 0.1667, 0.5185], ["N", 0.5, 0.5, 0.5185], ["N", 0.6667, 0.8333, 0.5185], ["N", 0.5, 0.0, 0.5185], ["N", 0.6667, 0.3333, 0.5185], ["N", 0.8333, 0.6667, 0.5185], ["N", 0.8333, 0.1667, 0.5185], ["Ga", 0.0, 0.5, 0.4776], ["Ga", 0.1667, 0.8333, 0.4776], ["Ga", 0.0, 0.0, 0.4776], ["Ga", 0.1667, 0.3333, 0.4776], ["Ga", 0.3333, 0.6667, 0.4776], ["Ga", 0.3333, 0.1667, 0.4776], ["Ga", 0.5, 0.5, 0.4776], ["Ga", 0.6667, 0.8333, 0.4776], ["Ga", 0.5, 0.0, 0.4776], ["Ga", 0.6667, 0.3333, 0.4776], ["Ga", 0.8333, 0.6667, 0.4776], ["Ga", 0.8333, 0.1667, 0.4776], ["N", 0.1667, 0.6667, 0.4642], ["N", 0.3333, 1.0, 0.4642], ["N", 0.1667, 0.1667, 0.4642], ["N", 0.3333, 0.5, 0.4642], ["N", 0.5, 0.8333, 0.4642], ["N", 0.5, 0.3333, 0.4642], ["N", 0.6667, 0.6667, 0.4642], ["N", 0.8333, 1.0, 0.4642], ["N", 0.6667, 0.1667, 0.4642], ["N", 0.8333, 0.5, 0.4642], ["N", 0.0, 0.8333, 0.4642], ["N", 1.0, 0.3333, 0.4642], ["Ga", 0.1667, 0.6667, 0.4234], ["Ga", 0.3333, 1.0, 0.4234], ["Ga", 0.1667, 0.1667, 0.4234], ["Ga", 0.3333, 0.5, 0.4234], ["Ga", 0.5, 0.8333, 0.4234], ["Ga", 0.5, 0.3333, 0.4234], ["Ga", 0.6667, 0.6667, 0.4234], ["Ga", 0.8333, 1.0, 0.4234], ["Ga", 0.6667, 0.1667, 0.4234], ["Ga", 0.8333, 0.5, 0.4234], ["Ga", 0.0, 0.8333, 0.4234], ["Ga", 1.0, 0.3333, 0.4234], ["N", 0.0, 0.5, 0.41], ["N", 0.1667, 0.8333, 0.41], ["N", 0.0, 0.0, 0.41], ["N", 0.1667, 0.3333, 0.41], ["N", 0.3333, 0.6667, 0.41], ["N", 0.3333, 0.1667, 0.41], ["N", 0.5, 0.5, 0.41], ["N", 0.6667, 0.8333, 0.41], ["N", 0.5, 0.0, 0.41], ["N", 0.6667, 0.3333, 0.41], ["N", 0.8333, 0.6667, 0.41], ["N", 0.8333, 0.1667, 0.41], ["Ga", 0.0, 0.5, 0.3691], ["Ga", 0.1667, 0.8333, 0.3691], ["Ga", 0.0, 0.0, 0.3691], ["Ga", 0.1667, 0.3333, 0.3691], ["Ga", 0.3333, 0.6667, 0.3691], ["Ga", 0.3333, 0.1667, 0.3691], ["Ga", 0.5, 0.5, 0.3691], ["Ga", 0.6667, 0.8333, 0.3691], ["Ga", 0.5, 0.0, 0.3691], ["Ga", 0.6667, 0.3333, 0.3691], ["Ga", 0.8333, 0.6667, 0.3691], ["Ga", 0.8333, 0.1667, 0.3691], ["N", 0.1667, 0.6667, 0.3557], ["N", 0.3333, 1.0, 0.3557], ["N", 0.1667, 0.1667, 0.3557], ["N", 0.3333, 0.5, 0.3557], ["N", 0.5, 0.8333, 0.3557], ["N", 0.5, 0.3333, 0.3557], ["N", 0.6667, 0.6667, 0.3557], ["N", 0.8333, 1.0, 0.3557], ["N", 0.6667, 0.1667, 0.3557], ["N", 0.8333, 0.5, 0.3557], ["N", 0.0, 0.8333, 0.3557], ["N", 1.0, 0.3333, 0.3557], ["H", 0.3333, 1.0, 0.3344], ["H", 0.1667, 0.1667, 0.3344], ["H", 0.3333, 0.5, 0.3344], ["H", 0.5, 0.8333, 0.3344], ["H", 0.6667, 0.6667, 0.3344], ["H", 0.6667, 0.1667, 0.3344], ["H", 0.8333, 0.5, 0.3344], ["H", 0.0, 0.8333, 0.3344], ["H", 1.0, 0.3333, 0.3344], ["Ga", 0.9965, 0.4886, 0.9993], ["Ga", 0.1698, 0.8283, 0.9994], ["Ga", 0.9996, 0.9967, 0.9992], ["Ga", 0.1644, 0.3237, 1.0], ["Ga", 0.3308, 0.6608, 0.9996], ["Ga", 0.3308, 0.1604, 0.0001], ["Ga", 0.4953, 0.4908, 0.0014], ["Ga", 0.6673, 0.8325, 0.0005], ["Ga", 0.4975, 0.9986, 0.0004], ["Ga", 0.6642, 0.3296, 0.0013], ["Ga", 0.8378, 0.6615, 0.0001], ["Ga", 0.8231, 0.1561, 0.0008], ["N", 0.1629, 0.6574, 0.0128], ["N", 0.3304, 0.9942, 0.014], ["N", 0.1656, 0.1616, 0.0138], ["N", 0.3289, 0.4941, 0.0131], ["N", 0.4974, 0.8288, 0.0129], ["N", 0.497, 0.3278, 0.0144], ["N", 0.6675, 0.662, 0.0123], ["N", 0.8331, 0.9949, 0.0138], ["N", 0.6626, 0.1629, 0.0146], ["N", 0.835, 0.4952, 0.0134], ["N", 0.0018, 0.8295, 0.0128], ["N", 0.997, 0.324, 0.0128], ["Ga", 0.166, 0.6656, 0.0538], ["Ga", 0.3329, 0.9994, 0.0542], ["Ga", 0.1667, 0.166, 0.0542], ["Ga", 0.3322, 0.4993, 0.0541], ["Ga", 0.4995, 0.833, 0.0539], ["Ga", 0.4993, 0.3322, 0.0546], ["Ga", 0.6673, 0.6664, 0.0538], ["Ga", 0.8339, 0.9996, 0.0542], ["Ga", 0.666, 0.1661, 0.0547], ["Ga", 0.834, 0.4996, 0.0542], ["Ga", 0.0007, 0.8334, 0.0537], ["Ga", 0.9998, 0.3322, 0.0539], ["N", 0.0, 0.5, 0.0676], ["N", 0.1667, 0.8333, 0.0676], ["N", 0.0, 0.0, 0.0676], ["N", 0.1667, 0.3333, 0.0676], ["N", 0.3333, 0.6667, 0.0676], ["N", 0.3333, 0.1667, 0.0676], ["N", 0.5, 0.5, 0.0676], ["N", 0.6667, 0.8333, 0.0676], ["N", 0.5, 0.0, 0.0676], ["N", 0.6667, 0.3333, 0.0676], ["N", 0.8333, 0.6667, 0.0676], ["N", 0.8333, 0.1667, 0.0676], ["Ga", 0.0, 0.5, 0.1085], ["Ga", 0.1667, 0.8333, 0.1085], ["Ga", 0.0, 0.0, 0.1085], ["Ga", 0.1667, 0.3333, 0.1085], ["Ga", 0.3333, 0.6667, 0.1085], ["Ga", 0.3333, 0.1667, 0.1085], ["Ga", 0.5, 0.5, 0.1085], ["Ga", 0.6667, 0.8333, 0.1085], ["Ga", 0.5, 0.0, 0.1085], ["Ga", 0.6667, 0.3333, 0.1085], ["Ga", 0.8333, 0.6667, 0.1085], ["Ga", 0.8333, 0.1667, 0.1085], ["N", 0.1667, 0.6667, 0.1219], ["N", 0.3333, 1.0, 0.1219], ["N", 0.1667, 0.1667, 0.1219], ["N", 0.3333, 0.5, 0.1219], ["N", 0.5, 0.8333, 0.1219], ["N", 0.5, 0.3333, 0.1219], ["N", 0.6667, 0.6667, 0.1219], ["N", 0.8333, 1.0, 0.1219], ["N", 0.6667, 0.1667, 0.1219], ["N", 0.8333, 0.5, 0.1219], ["N", 0.0, 0.8333, 0.1219], ["N", 1.0, 0.3333, 0.1219], ["Ga", 0.1667, 0.6667, 0.1628], ["Ga", 0.3333, 1.0, 0.1628], ["Ga", 0.1667, 0.1667, 0.1628], ["Ga", 0.3333, 0.5, 0.1628], ["Ga", 0.5, 0.8333, 0.1628], ["Ga", 0.5, 0.3333, 0.1628], ["Ga", 0.6667, 0.6667, 0.1628], ["Ga", 0.8333, 1.0, 0.1628], ["Ga", 0.6667, 0.1667, 0.1628], ["Ga", 0.8333, 0.5, 0.1628], ["Ga", 0.0, 0.8333, 0.1628], ["Ga", 1.0, 0.3333, 0.1628], ["N", 0.0, 0.5, 0.1761], ["N", 0.1667, 0.8333, 0.1761], ["N", 0.0, 0.0, 0.1761], ["N", 0.1667, 0.3333, 0.1761], ["N", 0.3333, 0.6667, 0.1761], ["N", 0.3333, 0.1667, 0.1761], ["N", 0.5, 0.5, 0.1761], ["N", 0.6667, 0.8333, 0.1761], ["N", 0.5, 0.0, 0.1761], ["N", 0.6667, 0.3333, 0.1761], ["N", 0.8333, 0.6667, 0.1761], ["N", 0.8333, 0.1667, 0.1761], ["Ga", 0.0, 0.5, 0.217], ["Ga", 0.1667, 0.8333, 0.217], ["Ga", 0.0, 0.0, 0.217], ["Ga", 0.1667, 0.3333, 0.217], ["Ga", 0.3333, 0.6667, 0.217], ["Ga", 0.3333, 0.1667, 0.217], ["Ga", 0.5, 0.5, 0.217], ["Ga", 0.6667, 0.8333, 0.217], ["Ga", 0.5, 0.0, 0.217], ["Ga", 0.6667, 0.3333, 0.217], ["Ga", 0.8333, 0.6667, 0.217], ["Ga", 0.8333, 0.1667, 0.217], ["N", 0.1667, 0.6667, 0.2304], ["N", 0.3333, 1.0, 0.2304], ["N", 0.1667, 0.1667, 0.2304], ["N", 0.3333, 0.5, 0.2304], ["N", 0.5, 0.8333, 0.2304], ["N", 0.5, 0.3333, 0.2304], ["N", 0.6667, 0.6667, 0.2304], ["N", 0.8333, 1.0, 0.2304], ["N", 0.6667, 0.1667, 0.2304], ["N", 0.8333, 0.5, 0.2304], ["N", 0.0, 0.8333, 0.2304], ["N", 1.0, 0.3333, 0.2304], ["H", 0.3333, 1.0, 0.2517], ["H", 0.1667, 0.1667, 0.2517], ["H", 0.3333, 0.5, 0.2517], ["H", 0.5, 0.8333, 0.2517], ["H", 0.6667, 0.6667, 0.2517], ["H", 0.6667, 0.1667, 0.2517], ["H", 0.8333, 0.5, 0.2517], ["H", 0.0, 0.8333, 0.2517], ["H", 1.0, 0.3333, 0.2517], ["O", 0.1654, 0.7765, 0.79], ["Tb", 0.5341, 0.3658, 0.6491], ["Tb", 0.7467, 0.3444, 0.826], ["Tb", 0.1768, 0.1408, 0.8711], ["Tb", 0.3525, 0.8857, 0.6532], ["O", 0.3403, 0.6839, 0.6263], ["O", 0.6065, 0.4008, 0.853], ["O", 0.5683, 0.6462, 0.85], ["Tb", 0.7528, 0.7762, 0.7599], ["O", 0.243, 0.1284, 0.7431], ["O", 0.4982, 0.5044, 0.6225], ["Tb", 0.0605, 0.7315, 0.7073], ["O", 0.5468, 0.2146, 0.9076], ["O", 0.2145, 0.5566, 0.9061], ["Tb", 0.1504, 0.5067, 0.6454], ["Mg", 0.5102, 0.3583, 0.8948], ["Tb", 0.0389, 0.5391, 0.8794], ["O", 0.7169, 0.3988, 0.6762], ["O", 0.7772, 0.1204, 0.6981], ["Tb", 0.0305, 0.837, 0.937], ["O", 0.8881, 0.6948, 0.6817], ["O", 0.2198, 0.6484, 0.8482], ["O", 0.6588, 0.3337, 0.9634], ["O", 0.4917, 0.0035, 0.9623], ["O", 0.0058, 0.6417, 0.915], ["Tb", 0.6968, 0.0566, 0.6509], ["O", 0.0274, 0.0343, 0.6232], ["O", 0.1723, 0.8055, 0.9611], ["O", 0.3348, 0.1572, 0.9623], ["O", 0.4758, 0.8737, 0.7616], ["O", 0.4707, 0.8781, 0.8931], ["Tb", 0.1188, 0.9414, 0.7699], ["O", 0.4787, 0.8026, 0.679], ["Tb", 0.1382, 0.4192, 0.825], ["O", 0.0529, 0.2343, 0.7967], ["O", 0.0488, 0.56, 0.6806], ["O", 0.3747, 0.2774, 0.6827], ["O", 0.2868, 0.0152, 0.8571], ["Tb", 0.74, 0.6208, 0.8657], ["Tb", 0.2888, 0.6606, 0.7708], ["Tb", 0.6595, 0.6516, 0.9434], ["O", 0.9442, 0.6522, 0.8527], ["Tb", 0.1768, 0.2059, 0.652], ["Mg", 0.1487, 0.6341, 0.9421], ["Mg", 0.886, 0.5433, 0.6539], ["O", 0.943, 0.9776, 0.7643], ["O", 0.4307, 0.3183, 0.7859], ["O", 0.7972, 0.1414, 0.9631], ["Tb", 0.6068, 0.3476, 0.7604], ["O", 0.0685, 0.9472, 0.8147], ["O", 0.0148, 0.9999, 0.9614], ["Tb", 0.4989, 0.8446, 0.9391], ["Tb", 0.1443, 0.8126, 0.8346], ["O", 0.1647, 0.3477, 0.6225], ["O", 0.2076, 0.4074, 0.6814], ["Tb", 0.5328, 0.6897, 0.6467], ["O", 0.9493, 0.7541, 0.7467], ["O", 0.8459, 0.6541, 0.9605], ["O", 0.3142, 0.3007, 0.9061], ["O", 0.5592, 0.1716, 0.7316], ["Tb", 0.3656, 0.108, 0.7066], ["Tb", 0.4602, 0.4508, 0.8231], ["Mg", 0.9262, 0.287, 0.7701], ["Tb", 0.406, 0.4638, 0.706], ["O", 0.7132, 0.8863, 0.7976], ["O", 0.4851, 0.4914, 0.9629], ["O", 0.7367, 0.2104, 0.7878], ["O", 0.9656, 0.1152, 0.8571], ["O", 0.5692, 0.5591, 0.676], ["O", 0.757, 0.4917, 0.7929], ["Tb", 0.9269, 0.0547, 0.7174], ["Tb", 0.601, 0.9942, 0.7975], ["O", 0.219, 0.909, 0.6865], ["O", 0.6899, 0.8729, 0.6262], ["O", 0.8373, 0.2045, 0.6244], ["O", 0.885, 0.3229, 0.9021], ["O", 0.655, 0.1182, 0.8441], ["Tb", 0.9296, 0.0281, 0.8133], ["Tb", 0.4075, 0.674, 0.8748], ["O", 0.6603, 0.8297, 0.9618], ["O", 0.517, 0.0156, 0.6239], ["O", 0.5093, 0.6585, 0.9134], ["O", 0.0276, 0.2537, 0.7397], ["Mg", 0.1895, 0.1497, 0.9405], ["O", 0.6096, 0.5126, 0.7336], ["Tb", 0.4855, 0.0624, 0.8753], ["O", 0.348, 0.1943, 0.6268], ["Mg", 0.717, 0.5582, 0.6981], ["O", 0.8634, 0.4057, 0.7371], ["O", 0.9344, 0.3729, 0.8454], ["O", 0.3307, 0.5143, 0.7977], ["Mg", 0.5002, 0.1698, 0.9472], ["O", 0.9916, 0.4608, 0.9595], ["Tb", 0.3236, 0.473, 0.9332], ["Tb", 0.088, 0.4474, 0.7161], ["O", 0.7141, 0.8689, 0.7259], ["O", 0.0634, 0.476, 0.7859], ["O", 0.1642, 0.8424, 0.6269], ["Tb", 0.2308, 0.3077, 0.7668], ["O", 0.9822, 0.5062, 0.6235], ["O", 0.6881, 0.5322, 0.9069], ["O", 0.1023, 0.016, 0.9082], ["O", 0.8322, 0.6589, 0.6265], ["Mg", 0.8509, 0.1987, 0.867], ["Tb", 0.8071, 0.4478, 0.9321], ["Tb", 0.9625, 0.2605, 0.9395], ["O", 0.1599, 0.3057, 0.96], ["Mg", 0.7263, 0.2717, 0.7057], ["O", 0.0292, 0.0352, 0.6807], ["Tb", 0.9586, 0.5812, 0.7695], ["Tb", 0.566, 0.9472, 0.716], ["O", 0.2918, 0.4991, 0.74], ["Tb", 0.9919, 0.8581, 0.6483], ["O", 0.276, 0.3541, 0.8478], ["O", 0.3248, 0.6559, 0.9601], ["O", 0.1478, 0.6473, 0.7374], ["O", 0.5127, 0.0645, 0.68]]}, "definitions": "The barrier for holes is the channel's valence edge less the insulator's, and that for electrons is the insulator's conduction edge less the channel's. By our own rule, the glass's valence edge passes over one filled level for every 20 anions, which in oxides usually puts it 0.2 to 0.7 eV under the highest, and with nitrogen can put it further. Its conduction edge passes over up to as many empty levels that are spread over fewer than ten atoms.", "run_times": ["r²SCAN and HSE06 on the channel's crystal in our DFT code (4 atoms): 11 s on 16 vCPUs (Intel Xeon).", "melt, quench and vibrations of the glass with PET-MAD, 6 runs (96 atoms): 1,300 to 1,656 s each on 4 vCPUs (AMD EPYC).", "r²SCAN relaxation of the glass in our DFT code, 6 runs (96 atoms): 92 to 637 s each on 16 vCPUs (AMD EPYC, Intel Xeon).", "levels of the glass in our DFT code, once with HSE06 and twice with dielectric-dependent PBE0, 6 runs (96 atoms): 209 to 349 s each on 16 vCPUs (AMD EPYC, Intel Xeon).", "melt and quench of the insulator on the channel with PET-MAD, 10 runs (285 atoms): 995 to 2,160 s each on 16 vCPUs (AMD EPYC, Intel Xeon).", "r²SCAN relaxation of the stack in our DFT code, 10 runs (375 atoms): 331 to 1,245 s each on 16 vCPUs (AMD EPYC, Intel Xeon)."]}